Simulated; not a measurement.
{"material": "amorphous SiO₂/largely crystalline HfO₂ with an oxide layer of 75% Sr and 25% B", "family": "dipole layers between amorphous silica and largely crystalline hafnia", "design": {"dopant": "B", "codopant": "Sr", "share": 75}, "added_cations_1e14_per_cm2": {"B": 1.81, "Sr": 5.44}, "method": "Learned potentials made this structure. NEP89 quenched the two films, and PET-MAD relaxed them, and then, with every mass set to 25 u, melted the middle of the stack at 5000 K, held it at 3200 K for 4.5 ps, cooled it to 1400 K in 9 ps and then to 100 K, and relaxed it. r²SCAN at 500 eV (PAW, Γ point, dipole correction) then relaxed it for up to 12 steps, towards 0.12 eV/Å. Atoms tagged 0 stayed where the potentials put them, and those tagged 2 moved as one body. The undoped stacks' and crystalline oxides' values were calculated beforehand in the DFT code, with the same PAW files. A threshold shift is the vacuum step of a blank, which is the same stack with a layer of HfO₂, less this stack's.", "check_against_measurements": "This method missed its check: for six elements, differences between mean shifts were 0.32 V off, where 0.25 was allowed and predicting no change gives 0.44. That supports a large change's direction, and not its size. The other quantities are unchecked. No measured shift was compared for B. Measured with Sr alone, in other stacks: the most negative of five caps of unknown dose (Kirsch et al., Applied Physics Letters, 2008), whose shifts were 0.25 to 0.6 V in size (Sivasubramani et al., VLSI Symposium 2007).", "limits": "There is no silicon channel, gate metal or fixed charge, and the layer was put at the interface by hand. The potentials have no explicit long-range electrostatics. PET-MAD's energies favour large dipoles more than r²SCAN's do, so it probably exaggerates differences between layers. The slab's free faces can set its gap. The melt's height is fixed by an assumed volume for each oxide, which the added thickness mostly repeats.", "note": "This is one small glass. Its step scatters from glass to glass by 0.6 to 1.2 V, depending on the layer, so only the mean of many is a prediction. A state's shares are as the DFT code divides it among the atoms, and another division would give other shares.", "zero_of_the_shifts": "The blank only adds HfO₂ to HfO₂, which should shift nothing, yet its vacuum step lies 0.26 ± 0.05 V from that of the stack with no layer, for an unknown cause. So the zero of these shifts is unsure by about that much, and those from the blank were mostly more negative than the measured ones.", "threshold_shift_of_all_cells_V": {"mean": -0.932, "standard_error": 0.089, "cells": 127, "mean_from_the_stack_with_no_layer": -0.661}, "r2SCAN": {"vacuum_step_hafnia_less_silica_eV": -0.973, "slab_gap_eV": 4.095, "highest_filled_state_shares": {"Si": 0.01, "O": 0.94, "Hf": 0.01, "B": 0.02, "Sr": 0.01}, "lowest_empty_state_shares": {"Si": 0.0, "O": 0.39, "Hf": 0.61, "B": 0.0, "Sr": 0.0}, "threshold_shift_V": -1.169, "largest_force_left_eV_per_angstrom": 0.081, "dopants": {"B": {"effective_coordination_number": 2.95, "oxygen_bond_angstrom": 1.371, "share_of_its_oxygens_on_Si": 0.33, "share_of_its_oxygens_on_Hf": 0.5}, "Sr": {"effective_coordination_number": 5.62, "oxygen_bond_angstrom": 2.555, "share_of_its_oxygens_on_Si": 0.59, "share_of_its_oxygens_on_Hf": 0.36}}, "Si_O_Si_bridges": 42, "oxygens_on_one_Si": 12, "O_O_bonds": 0}, "structure_from_the_learned_potentials": {"cell_angstrom": [10.5, 10.5, 29.0], "elements": "Si Si O O O Si O Si Si O O Si O O Si O O O O O O Si O O Si Si Si Si O O O Si O O O O Si O Si O O O O O Si O O O Si O O Si O Si O O Si O O O Si O Si O O O O O Si O Si O Hf O Hf O O O O O O O O O Hf Hf Hf Hf O O O O O O O Hf Hf Hf O O O O O Hf Hf O O O O Hf O Hf O O O Hf O Hf Hf O Hf O O Hf O O O O Hf Hf Hf O Hf O O O O O Hf O Hf O O O O B O O O O O Sr Sr B O Sr Sr Sr Sr O O", "tags": "11010011101110000100101101000010011000100000001101111100010111110011101111111111112121212122211211222122222122221212212212121221212111212111122211111111111111111", "positions_angstrom": [[9.059, 1.538, 11.782], [5.791, 7.591, 9.542], [6.332, 1.3, 5.234], [2.732, 2.507, 10.747], [5.314, 8.679, 8.442], [4.929, 1.329, 6.088], [3.006, 6.662, 12.643], [7.905, 4.276, 10.624], [2.825, 8.296, 12.766], [9.841, 3.925, 6.962], [6.598, 4.746, 11.432], [9.357, 9.006, 18.494], [1.607, 4.46, 12.807], [1.359, 10.039, 5.481], [8.41, 9.022, 7.428], [3.289, 8.158, 5.661], [5.456, 6.79, 6.458], [9.08, 5.328, 11.067], [3.045, 9.826, 7.674], [9.927, 9.384, 7.0], [4.557, 6.685, 10.063], [8.284, 3.799, 7.423], [1.414, 0.457, 9.837], [2.635, 0.529, 12.2], [10.483, 0.13, 6.126], [9.499, 6.586, 12.034], [7.74, 1.018, 6.009], [6.879, 6.454, 7.152], [4.402, 2.863, 6.168], [0.426, 1.409, 6.996], [6.8, 9.571, 13.288], [3.821, 6.833, 6.44], [3.861, 0.31, 5.398], [8.905, 1.594, 13.372], [0.102, 1.98, 11.419], [8.003, 7.577, 6.824], [0.567, 2.962, 7.388], [3.082, 6.84, 7.919], [1.213, 2.053, 10.218], [7.867, 2.301, 6.995], [8.279, 9.181, 9.02], [9.19, 0.723, 5.255], [6.716, 6.516, 8.771], [3.444, 5.372, 5.814], [4.472, 10.071, 8.447], [1.948, 3.514, 6.813], [1.96, 8.677, 14.07], [3.972, 10.324, 9.971], [2.856, 9.693, 6.044], [8.961, 8.016, 11.401], [8.108, 2.725, 11.206], [3.467, 5.824, 9.161], [6.56, 8.428, 10.727], [5.322, 10.164, 13.168], [8.104, 3.951, 9.015], [0.556, 2.949, 9.006], [3.469, 4.04, 6.764], [0.592, 6.698, 11.854], [7.447, 10.14, 6.79], [6.92, 1.281, 15.398], [3.604, 1.847, 12.045], [2.231, 8.735, 11.29], [1.852, 5.69, 11.847], [4.355, 8.873, 12.837], [3.98, 4.497, 8.269], [5.157, 0.792, 7.622], [2.355, 5.457, 10.283], [8.522, 0.104, 11.149], [2.532, 10.217, 10.751], [7.414, 4.981, 6.727], [8.111, 9.12, 10.62], [8.95, 6.55, 13.55], [7.395, 6.211, 19.615], [3.798, 2.678, 17.906], [9.432, 3.718, 18.426], [6.066, 9.889, 16.527], [9.228, 8.581, 16.952], [7.971, 9.838, 18.936], [9.39, 2.307, 20.062], [0.982, 7.477, 17.918], [5.921, 2.554, 20.133], [9.375, 7.819, 19.712], [2.366, 9.512, 23.757], [5.97, 7.894, 20.127], [2.363, 2.828, 22.232], [7.484, 3.0, 16.327], [5.863, 8.077, 22.237], [7.382, 1.217, 19.682], [4.114, 6.674, 21.751], [7.589, 4.685, 17.741], [9.365, 9.508, 23.762], [7.613, 9.196, 21.944], [2.363, 1.452, 23.704], [0.151, 10.002, 18.815], [4.907, 0.284, 14.634], [4.116, 0.163, 23.329], [2.209, 9.01, 18.19], [2.349, 4.055, 17.789], [2.364, 6.702, 23.707], [0.614, 9.195, 21.941], [0.617, 6.674, 21.75], [1.909, 4.255, 15.91], [0.614, 3.945, 21.939], [5.864, 2.829, 22.232], [7.615, 0.161, 23.33], [2.362, 4.26, 23.758], [7.612, 6.676, 21.751], [5.681, 5.349, 19.758], [4.113, 1.424, 21.748], [7.614, 5.412, 23.33], [0.616, 1.424, 21.746], [9.364, 2.828, 22.231], [2.352, 2.607, 20.179], [5.865, 4.257, 23.761], [5.585, 0.235, 19.25], [4.114, 5.412, 23.332], [7.615, 1.424, 21.747], [6.008, 8.982, 18.308], [0.615, 5.411, 23.329], [9.364, 6.699, 23.704], [0.842, 1.306, 19.621], [4.114, 3.946, 21.943], [0.359, 5.065, 17.98], [9.364, 8.078, 22.236], [0.682, 0.121, 14.729], [4.117, 9.198, 21.94], [9.364, 1.448, 23.7], [4.026, 5.503, 17.57], [2.365, 8.078, 22.234], [4.11, 1.679, 19.54], [0.615, 0.163, 23.328], [2.297, 7.844, 20.107], [4.041, 6.515, 19.56], [2.39, 5.31, 19.556], [5.863, 9.506, 23.766], [6.04, 4.068, 15.486], [9.365, 4.258, 23.759], [2.605, 0.244, 19.227], [5.823, 5.715, 16.738], [5.417, 6.618, 15.116], [0.62, 6.392, 19.559], [5.865, 1.446, 23.699], [7.615, 3.946, 21.942], [5.861, 6.697, 23.706], [7.958, 2.084, 18.015], [5.925, 0.318, 15.566], [9.307, 3.545, 16.032], [2.13, 9.523, 16.293], [4.112, 8.2, 18.234], [0.693, 2.561, 18.113], [6.858, 7.163, 17.831], [6.423, 2.866, 13.106], [8.779, 10.007, 14.786], [1.593, 9.691, 15.041], [3.937, 2.941, 13.126], [0.604, 2.642, 14.339], [6.456, 7.068, 13.012], [3.562, 4.913, 14.414], [10.281, 6.366, 15.963], [5.099, 0.953, 12.102], [9.214, 5.185, 19.853]]}, "structure_after_r2SCAN": {"cell_angstrom": [10.5, 10.5, 29.0], "elements": "Si Si O O O Si O Si Si O O Si O O Si O O O O O O Si O O Si Si Si Si O O O Si O O O O Si O Si O O O O O Si O O O Si O O Si O Si O O Si O O O Si O Si O O O O O Si O Si O Hf O Hf O O O O O O O O O Hf Hf Hf Hf O O O O O O O Hf Hf Hf O O O O O Hf Hf O O O O Hf O Hf O O O Hf O Hf Hf O Hf O O Hf O O O O Hf Hf Hf O Hf O O O O O Hf O Hf O O O O B O O O O O Sr Sr B O Sr Sr Sr Sr O O", "tags": "11010011101110000100101101000010011000100000001101111100010111110011101111111111112121212122211211222122222122221212212212121221212111212111122211111111111111111", "positions_angstrom": [[9.069, 1.487, 11.76], [5.769, 7.574, 9.527], [6.332, 1.3, 5.234], [2.734, 2.409, 10.646], [5.314, 8.679, 8.442], [4.929, 1.329, 6.088], [3.023, 6.528, 12.466], [7.932, 4.219, 10.611], [2.82, 8.151, 12.562], [9.841, 3.925, 6.962], [6.621, 4.704, 11.394], [9.445, 8.727, 18.126], [1.566, 4.357, 12.675], [1.359, 10.039, 5.481], [8.41, 9.022, 7.428], [3.289, 8.158, 5.661], [5.456, 6.79, 6.458], [9.134, 5.231, 11.044], [3.045, 9.826, 7.674], [9.927, 9.384, 7.0], [4.545, 6.654, 10.05], [8.284, 3.799, 7.423], [1.346, 0.405, 9.762], [2.578, 0.435, 12.122], [10.483, 0.13, 6.126], [9.512, 6.521, 11.972], [7.74, 1.018, 6.009], [6.879, 6.454, 7.152], [4.402, 2.863, 6.168], [0.426, 1.409, 6.996], [6.776, 9.478, 13.1], [3.821, 6.833, 6.44], [3.861, 0.31, 5.398], [8.883, 1.562, 13.341], [0.113, 1.92, 11.399], [8.003, 7.577, 6.824], [0.567, 2.962, 7.388], [3.082, 6.84, 7.919], [1.194, 1.999, 10.173], [7.867, 2.301, 6.995], [8.279, 9.181, 9.02], [9.19, 0.723, 5.255], [6.716, 6.516, 8.771], [3.444, 5.372, 5.814], [4.472, 10.071, 8.447], [1.948, 3.514, 6.813], [1.942, 8.491, 13.853], [3.929, 10.316, 9.941], [2.856, 9.693, 6.044], [8.943, 7.925, 11.33], [8.12, 2.648, 11.13], [3.456, 5.811, 9.139], [6.551, 8.399, 10.696], [5.284, 10.027, 12.982], [8.104, 3.951, 9.015], [0.556, 2.949, 9.006], [3.469, 4.04, 6.764], [0.599, 6.654, 11.796], [7.447, 10.14, 6.79], [6.834, 1.163, 15.115], [3.582, 1.724, 11.933], [2.201, 8.635, 11.112], [1.818, 5.594, 11.74], [4.342, 8.738, 12.61], [3.98, 4.497, 8.269], [5.157, 0.792, 7.622], [2.295, 5.397, 10.175], [8.561, 0.037, 11.158], [2.463, 10.147, 10.658], [7.414, 4.981, 6.727], [8.098, 9.076, 10.614], [8.953, 6.481, 13.476], [7.518, 5.924, 19.211], [3.911, 2.333, 17.481], [9.556, 3.427, 18.037], [6.222, 9.639, 16.149], [9.326, 8.324, 16.584], [8.073, 9.566, 18.559], [9.474, 2.005, 19.648], [1.082, 7.195, 17.517], [6.009, 2.266, 19.706], [9.454, 7.529, 19.32], [2.449, 9.2, 23.331], [6.051, 7.6, 19.714], [2.447, 2.516, 21.806], [7.628, 2.838, 15.932], [5.946, 7.764, 21.811], [7.481, 0.953, 19.248], [4.197, 6.361, 21.325], [7.68, 4.415, 17.38], [9.448, 9.196, 23.336], [7.696, 8.883, 21.519], [2.446, 1.14, 23.278], [0.249, 9.69, 18.459], [4.827, 0.098, 14.448], [4.199, -0.15, 22.903], [2.31, 8.725, 17.827], [2.456, 3.72, 17.493], [2.447, 6.39, 23.281], [0.697, 8.883, 21.516], [0.7, 6.362, 21.324], [1.994, 3.939, 15.632], [0.697, 3.633, 21.513], [5.947, 2.516, 21.806], [7.698, -0.151, 22.904], [2.445, 3.948, 23.332], [7.696, 6.363, 21.325], [5.776, 5.08, 19.252], [4.196, 1.112, 21.322], [7.698, 5.1, 22.904], [0.7, 1.111, 21.32], [9.447, 2.515, 21.805], [2.438, 2.332, 19.73], [5.948, 3.944, 23.335], [5.686, -0.057, 18.832], [4.197, 5.1, 22.906], [7.698, 1.111, 21.321], [6.1, 8.695, 17.909], [0.698, 5.099, 22.903], [9.448, 6.386, 23.278], [0.933, 0.994, 19.214], [4.198, 3.634, 21.518], [0.499, 4.76, 17.644], [9.447, 7.765, 21.81], [0.62, -0.102, 14.496], [4.2, 8.886, 21.514], [9.447, 1.135, 23.274], [4.064, 5.194, 17.19], [2.448, 7.766, 21.808], [4.21, 1.361, 19.125], [0.698, -0.15, 22.902], [2.386, 7.554, 19.7], [4.122, 6.226, 19.159], [2.489, 5.02, 19.222], [5.947, 9.194, 23.34], [6.192, 3.952, 15.11], [9.448, 3.946, 23.333], [2.697, -0.064, 18.874], [5.902, 5.476, 16.457], [5.423, 6.49, 14.931], [0.723, 6.104, 19.163], [5.948, 1.134, 23.273], [7.698, 3.634, 21.516], [5.944, 6.385, 23.281], [8.061, 1.825, 17.58], [5.926, 0.14, 15.292], [9.469, 3.384, 15.744], [2.203, 9.415, 16.005], [4.214, 7.898, 17.816], [0.773, 2.228, 17.696], [7.035, 6.916, 17.439], [6.362, 2.731, 12.923], [8.74, 9.812, 14.636], [1.578, 9.517, 14.793], [3.912, 2.817, 13.008], [0.733, 2.396, 14.175], [6.462, 6.926, 12.88], [3.589, 4.819, 14.25], [10.335, 6.09, 15.622], [5.062, 0.839, 11.951], [9.318, 4.901, 19.463]]}, "run_times": ["melt and quench of 2 cells with the learned potential PET-MAD, 64 runs (161 atoms): 2,542 to 6,473 s each on 4 vCPUs (AMD EPYC, Intel Xeon).", "r²SCAN relaxation, 127 runs (161 atoms): 115 to 875 s each on 16 vCPUs (AMD EPYC, Intel Xeon).", "HSE06 single point, 4 runs (161 atoms): 391 to 465 s each on 16 vCPUs (AMD EPYC)."]}